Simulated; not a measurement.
{"formula": "Mn5FeGe3", "space_group": "P6_3/mcm", "property": "phonon spectrum", "method": {"name": "harmonic phonons by finite displacements in r²SCAN", "program": "Our DFT code for the forces and phonopy 4.13 for the interpolation, with our own scripts for the force constants and sums", "known_error": "In our tests of r²SCAN, 11 of 136 crystals with a measured structure had an imaginary mode, and in 7 crystals whose lowest mode was at 20i to 73i cm⁻¹, VASP's lay within 9 cm⁻¹ of it."}, "notes": ["The force constants are from frozen waves at 6 distinct wavevectors, on a superlattice that is at least 10 Å across.", "The k-mesh stands for a supercell 39 Å across, and not the 48 or more that we aim at in a metal, to keep within our limits on one calculation's memory and time.", "Its magnetic state has less symmetry than its space group, as has any distortion that comes with it, which can split modes, and where it makes two kinds of one named point, the softer is listed.", "The electrons are smeared by 0.15 eV, which weakens any anomaly that comes from the Fermi surface.", "The zone's boundary is listed only where a wave doubles the cell.", "The k-points can move a metal's low modes far: in our tests a denser mesh raised one by half in one metal, and made a large imaginary one real in another.", "The dispersion's lines are in the reciprocal axes of the conventional cell, and run from Γ up to the wave that doubles the primitive cell. A point with * is interpolated, which is least sure for the lowest branches, and can make a real mode imaginary. The moments make some equivalent directions unlike. Each line is only one of those, and its indices don't say which.", "A negative frequency is an imaginary one.", "The remaining notes are on the crystal's structure and ground state.", "r²SCAN puts the magnetic metals Cr, Fe and Co too low in energy beside many of their compounds, so one that has been made can seem unstable, most of all where that element is among its competing phases.", "r²SCAN can give a metal moments that are too large, or that the real one lacks, and can choose the wrong order.", "r²SCAN's large moments on Mn made several metals' volumes over 5% too large in our tests."], "caution": "Some of these results are doubtful; see the notes after them.", "values": {"has_imaginary_modes": true, "most_imaginary_frequency_cm-1": -40, "most_imaginary_at": "M", "highest_frequency_cm-1": 298, "optical_frequencies_at_gamma_cm-1": [59, 66, 83, 91, 97, 98, 99, 107, 108, 119, 119, 123, 127, 131, 137, 140, 141, 142, 142, 144, 148, 150, 156, 160, 165, 168, 183, 196, 199, 199, 204, 205, 207, 209, 209, 211, 224, 228, 236, 241, 244, 251, 260, 262, 264, 269, 270, 273, 284, 295, 298], "frequencies_at_zone_boundary_cm-1": {"M": [-40, 55, 58, 66, 66, 70, 82, 84, 92, 94, 98, 99, 116, 128, 129, 133, 135, 138, 143, 146, 148, 148, 149, 151, 157, 161, 162, 171, 174, 178, 180, 182, 185, 189, 192, 196, 203, 206, 218, 219, 223, 241, 252, 254, 258, 261, 262, 271, 272, 272, 279, 288, 289, 290], "L": [-16, -16, 76, 76, 81, 81, 100, 100, 105, 105, 114, 114, 122, 122, 124, 124, 130, 130, 136, 136, 140, 140, 147, 147, 151, 151, 160, 160, 170, 170, 186, 186, 192, 192, 195, 195, 198, 198, 209, 209, 212, 212, 250, 250, 253, 253, 258, 258, 269, 269, 275, 275, 277, 277], "A": [62, 62, 68, 68, 80, 80, 84, 84, 85, 85, 112, 112, 116, 116, 118, 118, 124, 124, 132, 132, 148, 148, 156, 156, 166, 166, 167, 167, 171, 171, 177, 177, 196, 196, 204, 204, 207, 207, 209, 209, 220, 220, 236, 236, 239, 239, 266, 266, 269, 269, 274, 274, 274, 274]}, "dispersion_cm-1": {"(ζ, 0, 0)": {"ζ = 0": [0, 0, 0, 58, 66, 83, 91, 97, 98, 99, 107, 108, 119, 119, 123, 127, 131, 137, 140, 141, 142, 142, 144, 148, 150, 156, 160, 165, 168, 183, 196, 199, 199, 204, 205, 207, 209, 209, 211, 224, 228, 236, 241, 244, 251, 260, 262, 264, 269, 270, 273, 284, 295, 298], "ζ = 1/4*": [28, 35, 53, 65, 66, 68, 78, 82, 89, 103, 104, 105, 118, 122, 129, 135, 136, 136, 142, 143, 144, 149, 150, 153, 155, 157, 159, 162, 164, 182, 185, 189, 190, 200, 200, 204, 206, 209, 212, 219, 228, 237, 243, 251, 257, 259, 263, 270, 271, 273, 274, 284, 292, 295], "ζ = 1/2": [-15, 45, 66, 68, 69, 74, 76, 82, 98, 98, 102, 103, 121, 130, 133, 134, 135, 139, 140, 143, 145, 147, 147, 153, 154, 156, 161, 170, 170, 177, 177, 181, 181, 188, 192, 204, 208, 210, 213, 216, 226, 240, 252, 254, 254, 263, 264, 268, 276, 277, 279, 288, 288, 290]}, "(ζ, ζ, 0)": {"ζ = 0": [0, 0, 0, 58, 66, 83, 91, 97, 98, 99, 107, 108, 119, 119, 123, 127, 131, 137, 140, 141, 142, 142, 144, 148, 150, 156, 160, 165, 168, 183, 196, 199, 199, 204, 205, 207, 209, 209, 211, 224, 228, 236, 241, 244, 251, 260, 262, 264, 269, 270, 273, 284, 295, 298], "ζ = 1/3*": [23, 28, 58, 60, 68, 78, 78, 79, 84, 92, 92, 118, 130, 132, 133, 135, 136, 142, 146, 147, 147, 150, 150, 151, 152, 153, 159, 162, 169, 175, 178, 179, 180, 189, 190, 191, 208, 209, 216, 219, 239, 244, 245, 250, 250, 264, 268, 269, 276, 276, 278, 287, 288, 289], "ζ = 1/2": [-40, 55, 58, 66, 66, 70, 82, 84, 92, 94, 98, 99, 116, 128, 129, 133, 135, 138, 143, 146, 148, 148, 149, 151, 157, 161, 162, 171, 174, 178, 180, 182, 185, 189, 192, 196, 203, 206, 218, 219, 223, 241, 252, 254, 258, 261, 262, 271, 272, 272, 279, 288, 289, 290]}, "(0, 0, ζ)": {"ζ = 0": [0, 0, 0, 58, 66, 83, 91, 97, 98, 99, 107, 108, 119, 119, 123, 127, 131, 137, 140, 141, 142, 142, 144, 148, 150, 156, 160, 165, 168, 183, 196, 199, 199, 204, 205, 207, 209, 209, 211, 224, 228, 236, 241, 244, 251, 260, 262, 264, 269, 270, 273, 284, 295, 298], "ζ = 1/4*": [33, 33, 63, 70, 77, 81, 86, 86, 87, 93, 98, 105, 118, 120, 122, 127, 129, 130, 132, 137, 143, 150, 152, 157, 158, 160, 166, 169, 169, 171, 180, 190, 192, 193, 203, 203, 208, 210, 210, 230, 231, 233, 238, 239, 244, 261, 263, 264, 265, 271, 271, 272, 285, 286], "ζ = 1/2": [62, 62, 68, 68, 80, 80, 84, 84, 85, 85, 112, 112, 116, 116, 118, 118, 124, 124, 132, 132, 148, 148, 156, 156, 166, 166, 167, 167, 171, 171, 177, 177, 196, 196, 204, 204, 207, 207, 209, 209, 220, 220, 236, 236, 239, 239, 266, 266, 269, 269, 274, 274, 274, 274]}}, "density_of_states": {"bin_width_cm-1": 20, "percent_of_modes": [0, 1, 2, 5, 7, 7, 10, 13, 9, 10, 7, 3, 8, 12, 3], "percent_imaginary": 0.9}, "mean_frequency_cm-1": null, "zero_point_energy_meV_per_atom": null, "vibrational_entropy_J_per_K_mol_atoms": null, "isochoric_heat_capacity_J_per_K_mol_atoms": null}, "structure": {"cell": {"a": 7.381, "c": 5.276}, "sites": [["Mn", "4d", "1/3", "2/3", 0], ["Mn", "6g", 0.3006, 0, 0.25], ["Fe", "2b", 0, 0, 0], ["Ge", "6g", 0.642, 0, 0.25]], "relaxed_in": "r²SCAN", "starting_structure": "a calculated one from the Alexandria database"}, "ground_state": {"method": "r²SCAN", "program": "our DFT code", "energy_above_hull_meV_per_atom": 69, "magnetic_order": "antiferromagnetic", "kind_of_order_is_decided_in_this_method": false}, "notes_on_the_results": {"notes": ["The imaginary modes weren't calculated again with more k-points, although too few can make one where the bands are steep.", "There are imaginary modes at 3 of the 6 wavevectors that were calculated. The lowest calculated mode is 40i cm⁻¹ at M. It has 46% of its kinetic energy on Mn, 31% on Ge and 24% on Fe, and moves the atoms mostly perpendicular to c. So in r²SCAN the crystal would distort at 0 K, but that functional can invent such a mode in a magnetic metal. In our test it gave a stable ferromagnet (hcp Co) a mode of about 250i cm⁻¹ in two codes, where PBEsol has a real one at 266 cm⁻¹.", "The sums over the modes don't count as values, since they need every mode to be real. With every imaginary mode, which is 0.9% of all, taken as a real one of the same size, the sums over the zone give a mean frequency of 170 cm⁻¹, a zero-point energy of 31.6 meV per atom, and at 298 K an entropy of 33.4 and a heat capacity of 23.4 J/(K·mol of atoms).", "The forces are those of its calculated antiferromagnetic order at 0 K.", "The remaining notes are on the crystal's structure and ground state.", "The magnetic order is undecided, since the lowest states are too close to rank with confidence.", "In its magnetic order, a distortion strains the crystal by up to 0.5% and shifts atoms by up to 0.04 Å, which is averaged out in the structure that is given."]}, "run_times": {"this_property": ["Our DFT code, r²SCAN single point, 79 runs (spin-polarised): from 80 s (36 atoms, 96 k-points) to 11 min (72 atoms, 48 k-points) on 16 vCPUs, summing to 6.0 h.", "phonopy, phonon spectrum and thermal properties from given force constants (18 atoms): 3 s on 4 vCPUs (AMD EPYC).", "phonopy, phonon density of states from given force constants (18 atoms): 2 s on 4 vCPUs (AMD EPYC).", "phonopy, phonon dispersion from given force constants (18 atoms): 2 s on 4 vCPUs (AMD EPYC).", "Together these used 97 vCPU-hours."]}}